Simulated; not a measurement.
{"formula": "BaMgMo2O8", "space_group": "P-3m1", "property": "effective masses", "method": {"name": "r²SCAN without spin–orbit coupling or phonons, as the bare bands' conductivity masses, averaged over each edge's carriers at 300 K", "program": "The DFT code and BoltzTraP2 26.3.1"}, "notes": ["A carrier's mass is the harmonic mean over directions.", "The distance to the next band is the least at one k-point, among the states within 0.1 eV of the edge.", "Values are capped at 50 mₑ. A heavier mass is only rough, and the interpolation's noise can make it far too light.", "Coordinates of k are in the reciprocal axes of the conventional cell.", "The remaining notes are on the crystal's structure and ground state.", "In a wide-gap oxide of Ti, V, Nb, Ta, Mo or W, the gap in r²SCAN is typically 0 to 15% below the measured edge of absorption, by our tests."], "caution": "Some of these results are doubtful; see the notes after them.", "values": {"electron_mass_mₑ": 5.9, "electron_masses_by_direction_mₑ": {"in the ab plane": 4.7, "along c": 12}, "electron_density_of_states_mass_mₑ": 15, "effective_density_of_conduction_states_at_300_K_per_cm3": 1.4e+21, "conduction_bottom_at": "near k = (0, 0.38, 0.31)", "distance_to_the_next_conduction_band_eV": 0.0, "hole_mass_mₑ": 3.5, "hole_masses_by_direction_mₑ": {"in the ab plane": 2.4, "along c": "over 50"}, "hole_density_of_states_mass_mₑ": 5.3, "effective_density_of_valence_states_at_300_K_per_cm3": 3e+20, "valence_top_at": "Γ", "distance_to_the_next_valence_band_eV": 0.17}, "structure": {"cell": {"a": 5.715, "c": 7.141}, "sites": [["Ba", "1a", 0, 0, 0], ["Mg", "1b", 0, 0, 0.5], ["Mo", "2d", "1/3", "2/3", 0.247], ["O", "2d", "1/3", "2/3", 0.0018], ["O", "6i", 0.1626, 0.8374, 0.3199]], "relaxed_in": "r²SCAN", "starting_structure": "a calculated one from the Alexandria database"}, "ground_state": {"method": "r²SCAN", "program": "dft", "energy_above_hull_meV_per_atom": 19, "magnetic_order": "none"}, "notes_on_the_results": {"notes": ["Holes, whose edge lies at Γ: 2.36 mₑ in the ab plane and 360 along c, with a harmonic mean of 3.53. Their density-of-states mass, with all bands and valleys, is 5.26 mₑ. At the edge's own wavevector, the next band lies 0.23 eV lower. Among the states within 0.1 eV of the edge, that vertical distance falls to about 0.17 eV."], "on_the_method": {"known_error": "We have no test on bands as narrow as its electrons' and holes', whose masses depend strongly on the functional, and whose real carriers often hop as small polarons."}}, "run_times": {"this_property": ["r²SCAN single point with band energies, 3 runs (12 atoms, 4×4×4 k-mesh): from 9 s (bands at 1 k-point) to 20 s (bands at 87 k-points) on 4 vCPUs (AMD EPYC), summing to 46 s.", "r²SCAN single point with band energies, 3 runs (12 atoms, 4×4×4 k-mesh): from 9 s to 17 s (both of those: bands at 320 k-points) on 16 vCPUs (AMD EPYC), summing to 37 s.", "BoltzTraP2, band interpolation and Boltzmann transport (12 atoms, 9 bands, 318 irreducible k-points): 7 s on 4 vCPUs (Intel Xeon).", "Together these used 13 vCPU-minutes."]}}